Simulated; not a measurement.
{"formula": "CaFeZnP", "space_group": "P4/nmm", "property": "plasma frequency and Fermi velocity", "method": {"name": "r²SCAN", "program": "The DFT code and BoltzTraP2 26.3.1", "known_error": "In our tests on 28 metals, its plasma frequencies missed the measured ones by 13% in the median and were mostly too high, most of all in the magnets Fe and FeSn, at 1.7 and 2.6 times the measured."}, "notes": ["The sums over the Fermi surface are at 300 K, without spin–orbit coupling, averaged over magnetic domains. The plasma frequency is Drude's, unscreened. All electrons are taken to have one mean free path λ, which isn't calculated. Correlations that make electrons heavier are left out.", "These are the figures of the magnetic order that is given, and can change much with that order.", "The remaining notes are on the crystal's structure and ground state.", "r²SCAN puts the magnetic metals Cr, Fe and Co too low in energy beside many of their compounds, so one that has been made can seem unstable, most of all where that element is among its competing phases.", "In square sheets of Fe in tetrahedra, r²SCAN gives moments that are too large, and often a gap. Real crystals with such sheets are mostly metals, with smaller moments or, as in FeSe and LiFeAs, no magnetic order.", "r²SCAN can give a metal moments that are too large, or that the real one lacks, and can choose the wrong order."], "caution": "Some of these results are doubtful; see the notes after them.", "structure": {"origin_choice": 2, "cell": {"a": 3.725, "c": 10.863}, "sites": [["Ca", "2c", 0.25, 0.25, 0.2467], ["Fe", "2a", 0.75, 0.25, 0], ["Zn", "2b", 0.75, 0.25, 0.5], ["P", "2c", 0.25, 0.25, 0.8778]], "relaxed_in": "r²SCAN", "starting_structure": "a calculated one from the Alexandria database"}, "values": {"plasma_frequency_eV": 4.08, "rms_fermi_velocity_1e5_m_per_s": 4.9, "resistivity_times_mean_free_path_1e-16_ohm_m2": 18.6, "lowest_plasma_frequency_eV": 1.76, "highest_plasma_frequency_eV": 4.84, "resistivity_times_mean_free_path_along_best_axis_1e-16_ohm_m2": 14.4, "resistivity_times_mean_free_path_along_worst_axis_1e-16_ohm_m2": 43.9}, "ground_state": {"method": "r²SCAN", "program": "dft", "energy_above_hull_meV_per_atom": 192, "magnetic_order": "antiferromagnetic"}, "notes_on_the_results": {"notes": ["The plasma frequency is 4.84 eV in the ab plane and 1.76 along c, with a root mean square of 4.08. On their own k-mesh, these sums have 0.50 states per eV and atom at the Fermi level.", "The resistivity times λ is 14.4 × 10⁻¹⁶ Ω m² in the ab plane and 43.9 along c, with a harmonic mean of 18.6.", "A check of the slopes at some points suggests that the interpolation makes the plasma frequency about 4% too low.", "The remaining notes are on the crystal's structure and ground state.", "In its magnetic order, a distortion strains the crystal by up to 1.2%, which is averaged out in the structure that is given."]}, "run_times": {"this_property": ["r²SCAN single point with band energies, 48 runs (16 atoms, 294 k-points, spin-polarised): from 18 s (bands at 56 k-points) to 2.7 min (bands at 664 k-points) on 16 vCPUs, summing to 59 min.", "BoltzTraP2, band interpolation and Boltzmann transport, 5 runs (16 atoms): from 6 s (12 bands, 56 irreducible k-points) to 44 s (14 bands, 2,119 irreducible k-points) on 4 vCPUs (AMD EPYC), summing to 84 s.", "BoltzTraP2, band interpolation and Boltzmann transport, 2 runs (16 atoms, 14 bands): 2.1 min (5,832 irreducible k-points) and 19 min (15,950 irreducible k-points) on 32 vCPUs (AMD EPYC).", "Together these used 27 vCPU-hours."]}}